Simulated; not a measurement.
{"material": "amorphous Al₇₀Sr₃₀ oxide", "nominal_atomic_percent": {"Al": 29.79, "O": 57.45, "Sr": 12.77}, "how_its_cells_were_made": "The learned potential PET-MAD-S 1.6 cooled 6 melts of about 101 atoms (starting temperature 3500 to 4000 K) at 76 to 89 K/ps, with its pressure corrected to DFT's, to 45% of their starting temperature, and then to 300 K in a few ps. VASP, in r²SCAN+rVV10 without spin, then relaxed each glass's atoms and volume at 0 K. Springs kept the hot anions from pairing. So fast a quench leaves more disorder than a real glass has, and the composition may really crystallise or unmix.", "cell": "Number 3 of 6. One cell's values scatter about the glass's.", "atoms_in_the_cell": {"Al": 30, "O": 58, "Sr": 13}, "structure": {"method": "A learned potential's quench, last relaxed in r²SCAN+rVV10 by our DFT code.", "cubic_cell_side_angstrom": 11.103, "positions_angstrom": {"Al": [[5.93, 7.35, 4.31], [1.03, 8.94, 10.4], [7.81, 2.46, 2.97], [2.53, 8.94, 8.05], [9.71, 5.63, 2.22], [3.63, 5.29, 4.28], [6.25, 0.22, 8.62], [9.12, 1.88, 8.27], [8.1, 7.49, 6.28], [3.29, 6.79, 6.52], [10.33, 3.85, 10.76], [10.08, 1.22, 5.29], [1.59, 0.44, 1.06], [4.4, 6.22, 1.42], [9.99, 0.94, 10.68], [6.96, 3.18, 7.64], [4.82, 2.61, 5.72], [2.15, 2.56, 9.82], [7.77, 9.62, 11.03], [5.59, 9.06, 6.66], [6.7, 0.61, 1.62], [3.81, 8.37, 0.06], [10.51, 9.68, 5.27], [4.25, 0.46, 10.75], [0.89, 0.18, 7.93], [4.36, 4.18, 8.49], [6.79, 5.43, 2.04], [9.67, 5.05, 8.18], [3.6, 0.99, 7.52], [9.57, 6.91, 11.04]], "O": [[9.64, 10.84, 4.29], [1.78, 7.58, 7.22], [4.97, 7.07, 10.96], [1.13, 9.85, 0.77], [0.01, 1.22, 0.87], [6.95, 8.18, 7.35], [0.54, 2.01, 5.13], [6.12, 4.34, 8.66], [2.63, 1.23, 10.92], [0.54, 8.87, 4.23], [8.28, 8.0, 10.52], [2.63, 10.58, 7.35], [9.34, 10.45, 10.88], [5.95, 10.72, 7.05], [7.49, 6.74, 4.84], [5.83, 9.0, 4.91], [3.44, 3.73, 9.87], [9.44, 8.61, 6.12], [0.12, 10.83, 6.38], [3.56, 5.51, 7.72], [10.46, 0.81, 8.87], [0.85, 9.79, 8.88], [4.13, 8.3, 7.28], [10.39, 4.28, 1.32], [6.52, 2.93, 5.99], [4.0, 1.07, 5.73], [2.22, 5.82, 5.2], [3.08, 7.49, 1.37], [5.74, 6.72, 2.67], [4.2, 2.82, 7.39], [4.59, 0.7, 9.03], [7.24, 1.7, 8.63], [8.07, 1.75, 1.38], [2.64, 8.32, 9.8], [8.71, 3.61, 7.76], [8.25, 5.88, 1.19], [3.32, 5.23, 2.57], [10.32, 5.42, 3.83], [6.35, 1.4, 3.21], [10.98, 7.64, 10.14], [2.2, 1.09, 2.55], [6.92, 10.16, 9.65], [8.86, 6.23, 7.22], [4.58, 6.53, 5.15], [10.35, 7.17, 1.56], [9.29, 2.53, 10.15], [7.29, 10.09, 1.54], [8.97, 1.2, 6.65], [0.81, 3.59, 10.16], [9.61, 5.33, 9.96], [7.37, 4.14, 3.06], [5.51, 4.71, 1.06], [9.12, 2.3, 4.11], [0.17, 4.93, 7.56], [1.95, 1.69, 8.23], [4.2, 10.01, 0.28], [5.47, 1.34, 0.56], [3.98, 3.62, 4.61]], "Sr": [[10.04, 9.72, 2.11], [1.66, 5.9, 9.34], [8.47, 4.47, 5.19], [1.77, 3.57, 6.41], [6.92, 3.19, 10.83], [9.48, 9.33, 8.57], [6.5, 6.81, 9.27], [4.15, 2.79, 2.22], [7.2, 0.1, 5.07], [1.37, 7.04, 2.83], [0.05, 6.7, 5.84], [2.17, 11.03, 4.69], [0.22, 2.75, 2.86]]}}, "density": {"method": "The volume that VASP's r²SCAN+rVV10 gave after the learned potential's quench.", "known_error": "It was 4% from the measured density (root mean square) in 45 oxide glasses and dense films.", "g_per_cm3": 3.49}, "thermal_conductivity": {"method": "Calculated by the harmonic theory of Allen and Feldman, in r²SCAN+rVV10 without spin, by our plane-wave PAW DFT code. That relaxed the cell's atoms again at its volume, to 0.003 eV/Å, and found its force constants by perturbation theory, at 500 eV and Γ. They were interpolated to 4×4×4 wavevectors, with the long-ranged forces of the Born charges. A mode's diffusivity sums its couplings to the others by the heat flux, and we gave that sum's delta function a Gaussian's standard deviation of 1.2 meV, which is four spacings of the lower half of the modes. The modes have Bose–Einstein statistics, and the structure is frozen at every temperature. Anharmonicity, the long free paths of sound waves, any electrons' heat and a film's interfaces are left out.", "known_error": "It usually reads low, and it failed its check on films. For about 55 bulk oxide glasses at room temperature, it gave a median 0.8 of the measured value, and 0.65 to 1.1 for eight in ten. About a quarter of those were measured as diffusivities, which we multiplied by our own heat capacities. For 19 oxide and nitride films the median was 0.8 too, but that range was 0.5 to 1.6, and it predicted the changes between one laboratory's films no better than assuming none. In–Zn and In–Ga–Zn oxides read 0.45 to 0.75, and no oxide of Hf or Zr could be checked. Other temperatures are nearly unchecked, and the cold values can be much lower still, as Si₃N₄'s was at 100 K.", "at_300_k_w_per_m_k": 0.904, "along_x_y_and_z_at_300_k_w_per_m_k": [0.918, 0.995, 0.798], "by_temperature_w_per_m_k": {"100 K": 0.439, "150 K": 0.618, "200 K": 0.746, "250 K": 0.838, "300 K": 0.904, "400 K": 0.988, "500 K": 1.04, "600 K": 1.07}}, "dielectric_response": {"method": "Perturbation theory in r²SCAN+rVV10 by our DFT code, on a shifted 2×2×2 mesh, with the ions' part from the harmonic modes at Γ. One soft mode can dominate that part in a cell.", "known_error": "These weren't themselves checked against measurements. In 356 oxide cells both constants were a median 2% above those of a method in VASP, whose static constant erred by about 25% against measured oxides. That one was 1.6 to 1.8 times too high for five of nine films with much La or Zr, and only 0.4 to 0.6 of the four highest measured constants, those of Nb₂O₅, SrTa₂O₆, LaLuO₃ and a bismuth borate.", "electronic_dielectric_constant": 2.79, "static_dielectric_constant": 9.65, "mean_born_charges_e": {"Al": 2.56, "O": -1.86, "Sr": 2.41}}, "run_times": ["r²SCAN+rVV10 relaxation, perturbation theory with a field and Allen–Feldman sums in our DFT code (101 atoms): 419 s on 16 vCPUs (AMD EPYC)."]}